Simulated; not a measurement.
{"formula": "Ni2RuAl3", "space_group": "P4/mmm", "property": "electric field gradients and quadrupole couplings", "method": {"name": "r²SCAN", "program": "our DFT code", "known_error": "In our tests on 74 crystals, 83 quadrupole couplings of various elements lay typically 10% from the measured ones, and within 25% four times in five, though small ones can be far off."}, "notes": ["The gradients are for atoms at rest. Vzz is the tensor's principal value of largest size. A coupling is the size of eQVzz/h, for the isotope's tabulated quadrupole moment Q (Stone, IAEA, INDC(NDS)-0833, 2021). A site's number counts its element's sites in the structure's order.", "The gradient at Ni is less sure than the known error says. In our repeats of gradients over 0.3 × 10²¹ V/m² that passed our other checks, our DFT code's and VASP's sizes differed by over a quarter at 17 of 48 sites of Ni and 12 of 44 of Ir, against 4% of all others."], "caution": "Some of these results are doubtful; see the notes after them.", "values": {"sites": {"Ni": {"Vzz_1e21_V_per_m2": -1.21, "asymmetry": 0.0, "isotope": "61Ni", "quadrupole_coupling_size_MHz": 4.73, "highest_NQR_line_MHz": 2.37}, "Ru": {"Vzz_1e21_V_per_m2": 4.96, "asymmetry": 0.0, "isotope": "101Ru", "quadrupole_coupling_size_MHz": 55.2, "highest_NQR_line_MHz": 16.6}, "Al1": {"Vzz_1e21_V_per_m2": 0.08, "asymmetry": 0.0, "Vzz_axis": "along c (towards a neighbouring Al)", "isotope": "27Al", "quadrupole_coupling_size_MHz": 0.283, "highest_NQR_line_MHz": 0.085}, "Al2": {"Vzz_1e21_V_per_m2": 0.19, "asymmetry": 0.0, "Vzz_axis": "along c (towards a neighbouring Al)", "isotope": "27Al", "quadrupole_coupling_size_MHz": 0.674, "highest_NQR_line_MHz": 0.202}}}, "structure": {"cell": {"a": 2.969, "c": 8.393}, "sites": [["Ni", "2g", 0, 0, 0.3412], ["Ru", "1a", 0, 0, 0], ["Al", "1d", 0.5, 0.5, 0.5], ["Al", "2h", 0.5, 0.5, 0.1685]], "relaxed_in": "r²SCAN", "starting_structure": "a calculated one from the Alexandria database"}, "ground_state": {"method": "r²SCAN", "program": "our DFT code", "energy_above_hull_meV_per_atom": 33, "magnetic_order": "none"}, "notes_on_the_results": {"notes": ["At Al1, a coarser mesh of k-points changes the gradient by 12%.", "By Löwdin's projections, Al1's p orbital along the axis of Vzz holds 0.81 electrons, and the two across it 0.83 each on average; Al2's p orbital along the axis of Vzz holds 0.75 electrons, and the two across it 0.76 each on average. These counts move charge from anions to cations, so they compare only between sites with like neighbours, and to about 0.03 electron. In our tests an imbalance of under 0.2 electron followed the gradient poorly.", "At Ni and Ru, a coarser mesh of k-points may change the gradient by up to a quarter, or by 0.04 × 10²¹ V/m² where it is small."]}, "run_times": {"this_property": ["Our DFT code, r²SCAN single point with electric field gradients (6 atoms, 5,292 k-points): 10 s on 16 vCPUs (AMD EPYC).", "Our DFT code, r²SCAN single point with electric field gradients (6 atoms, 2,420 k-points): 17 s on 4 vCPUs (AMD EPYC).", "Our DFT code, r²SCAN single point (6 atoms, 1,152 k-points): 13 s on 4 vCPUs (AMD EPYC).", "Together these used 4.7 vCPU-minutes."]}}